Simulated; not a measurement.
{"formula": "ScAlWO6", "space_group": "P-31c", "property": "effective masses", "method": {"name": "r²SCAN without spin–orbit coupling or phonons, as the bare bands' conductivity masses, averaged over each edge's carriers at 300 K", "program": "The DFT code and BoltzTraP2 26.3.1", "known_error": "In our tests against HSE06 with spin–orbit coupling, r²SCAN's mean masses were 8% off for the electrons of 12 semiconductors and 13% off for the holes of nine, which were mostly too light."}, "notes": ["A carrier's mass is the harmonic mean over directions.", "The distance to the next band is the least at one k-point, among the states within 0.1 eV of the edge.", "Spin–orbit coupling on its heavy atoms can change the masses markedly.", "Coordinates of k are in the reciprocal axes of the conventional cell.", "The remaining notes are on the crystal's structure and ground state.", "In a wide-gap oxide of Ti, V, Nb, Ta, Mo or W, the gap in r²SCAN is typically 0 to 15% below the measured edge of absorption, by our tests."], "caution": "Some of these results are doubtful; see the notes after them.", "values": {"electron_mass_mₑ": 1.4, "electron_masses_by_direction_mₑ": {"in the ab plane": 1.1, "along c": 2.4}, "electron_density_of_states_mass_mₑ": 3.3, "effective_density_of_conduction_states_at_300_K_per_cm3": 1.5e+20, "conduction_bottom_at": "Γ", "distance_to_the_next_conduction_band_eV": 0.16, "hole_mass_mₑ": 2.7, "hole_masses_by_direction_mₑ": {"in the ab plane": 7.4, "along c": 1.2}, "hole_density_of_states_mass_mₑ": 8.9, "effective_density_of_valence_states_at_300_K_per_cm3": 6.6e+20, "valence_top_at": "near k = (0.18, 0, 0)", "distance_to_the_next_valence_band_eV": 0.0}, "structure": {"cell": {"a": 4.943, "c": 9.129}, "sites": [["Sc", "2b", 0, 0, 0], ["Al", "2c", "1/3", "2/3", 0.25], ["W", "2d", "2/3", "1/3", 0.25], ["O", "12i", 0.0024, 0.3542, 0.1363]], "relaxed_in": "r²SCAN", "starting_structure": "a calculated one from the Alexandria database"}, "ground_state": {"method": "r²SCAN", "program": "dft", "energy_above_hull_meV_per_atom": 44, "magnetic_order": "none"}, "notes_on_the_results": {"notes": ["HSE06 puts the conduction bottom at M, so the electrons' masses may differ from these."]}, "run_times": {"this_property": ["r²SCAN single point with band energies, 2 runs (18 atoms, 75 k-points): 9 s (bands at 44 k-points) and 9 s (bands at 1 k-point) on 4 vCPUs (AMD EPYC).", "r²SCAN single point with band energies, 4 runs (18 atoms, 75 k-points): from 11 s (bands at 255 k-points) to 19 s (bands at 320 k-points) on 16 vCPUs (AMD EPYC), summing to 60 s.", "BoltzTraP2, band interpolation and Boltzmann transport (18 atoms, 11 bands, 533 irreducible k-points): 11 s on 4 vCPUs (AMD EPYC).", "Together these used 18 vCPU-minutes."]}}